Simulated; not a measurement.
{"material": "BaSi on AlN(0001)", "family": "contacts to nitride semiconductors", "design": {"semiconductor": "AlN", "face": "(0001)", "contact": "BaSi"}, "name": "BaSi on AlN(0001)", "semiconductor": "AlN", "semiconductor_face": "(0001)", "contact": "BaSi", "contact_structure": "relaxed from COD 2311051", "contact_space_group": "Cmcm", "spin": "none, so any magnetic order is left out", "terminating_element": null, "segregated_element": null, "method": "Periodic cells of alternating semiconductor and contact, each with two interfaces and its own orientation of the contact, which takes the strain. The learned potential PET-MAD chose each cell's endings and arrangement. Our DFT code then relaxed all but the semiconductor's middle in r²SCAN (PAW, 480 eV). A barrier joins r²SCAN's Fermi level to the bulk's HSE06 band edges through the electrostatic potential in that middle, with spin–orbit coupling in the valence edge. It is the named face's, and the interface energy is the mean of that face's and the opposite one's. The interface energy is against the bulk semiconductor and the strained contact, whose strain energy is the learned potential's, at the chemical potentials given, which are in the middle of any range that is left free, and against the pure element for any added atoms. That with no reservoir has each cell at the potentials that favour it least, of those that the two crystals allow. A relaxation has settled once its forces are under 0.12 eV/Å and the next step promises under 0.03 eV, or once they are under 0.35 eV/Å and two steps have gained under 0.03 eV.", "check_against_measurements": {"summary": "This method failed its comparison with measurements on such contacts. Against published electron barriers of 13 contacts on GaN and AlN, it was 1.16 eV off (root mean square), though studies of n-type and p-type layers differ by more than that among themselves. Within one study, the difference between two contacts was 1.00 eV off, which is worse than the 0.42 eV of predicting none. AlGaN₂, BN, most compounds and interface energies are unchecked. That comparison came before the search was made to favour stoichiometric faces, and a rerun of most of its cases was still worse than predicting none. The calculated gaps of GaN and AlN are 3.15 and 5.61 eV, against a measured 3.43 (Liu et al., MRS Proceedings) and 6.02 (Physical Review B 82, 075208, 2010). So these values are this method's, and aren't known to be a real contact's.", "properties": {}}, "notes": ["on this polar face the barrier is rough, as the potential's slope in the semiconductor's middle is followed in a straight line to the face", "every interface is clean and at 0 K; the search lets the outer 3 to 4 Å of each crystal mix, which for a reactive metal can take up most or all of the contact, as that may be only 11 Å thick", "the search is short and can miss the lowest arrangement, and the barriers have no image lowering or band bending", "the k-mesh is shifted to leave out the zone's centre, so states at a band's very edge aren't sampled; a negative barrier means that the Fermi level lies in the band, and its size is rough", "VASP supplied the band edges' small steps from the k-mesh to the true extrema, and the spin–orbit shift", "in choosing the cells, any more or less N than a stoichiometric face has was priced at whichever end of the semiconductor's range of chemical potentials favours it least", "the search could add or remove outer atoms, so the element that meets the contact needn't be the one that usually ends this face"], "electron_barrier_eV": 1.83, "hole_barrier_eV": 3.78, "hse06_band_gap_eV": 5.61, "interface_energy_J_per_m2": 1.74, "interface_energy_with_no_reservoir_J_per_m2": 1.88, "values_are": "means over the cells", "cells_without_a_result": 0, "barrier_standard_error_eV": 0.45, "barrier_standard_error_is": "from these cells' scatter", "chemical_potentials_against_the_elements_eV": {"Al": -1.63, "N": -1.63, "Ba": -0.53, "Si": -0.53}, "cells": [{"contact_face": "(010)", "contact_strains_percent": [6.3, -0.1], "area_angstrom2": 66.8, "formula": "Al72Ba19N72Si15", "electron_barrier_eV": 2.27, "hole_barrier_eV": 3.33, "interface_energy_J_per_m2": 1.63, "rough_electron_barrier_at_the_opposite_face_eV": 3.39, "k_mesh": [6, 2, 1], "largest_force_eV_per_angstrom": 0.063, "relaxation_settled": true, "thickest_mixed_layer_angstrom": 0.0, "contact_atoms": 34, "contact_atoms_over_3.6_angstrom_from_the_semiconductors": 24, "structure_from_the_learned_potential": {"lattice_angstrom": [[0.0, 5.38, 0.0], [-12.424, 0.0, 0.0], [0.714, 2.078, 41.784]], "species": ["Ba", "Ba", "Ba", "Ba", "Ba", "Ba", "Ba", "N", "N", "N", "N", "N", "N", "N", "N", "Al", "Al", "Al", "Al", "Al", "Al", "Al", "Al", "N", "N", "N", "N", "N", "N", "N", "N", "Al", "Al", "Al", "Al", "Al", "Al", "Al", "Al", "N", "N", "N", "N", "N", "N", "N", "N", "Al", "Al", "Al", "Al", "Al", "Al", "Al", "Al", "N", "N", "N", "N", "N", "N", "N", "N", "Al", "Al", "Al", "Al", "Al", "Al", "Al", "Al", "N", "N", "N", "N", "N", "N", "N", "N", "Al", "Al", "Al", "Al", "Al", "Al", "Al", "Al", "N", "N", "N", "N", "N", "N", "N", "N", "Al", "Al", "Al", "Al", "Al", "Al", "Al", "Al", "N", "N", "N", "N", "N", "N", "N", "N", "Al", "Al", "Al", "Al", "Al", "Al", "Al", "Al", "N", "N", "N", "N", "N", "N", "N", "N", "Al", "Al", "Al", "Al", "Al", "Al", "Al", "Al", "N", "N", "N", "N", "N", "N", "N", "N", "Al", "Al", "Al", "Al", "Al", "Al", "Al", "Al", "Si", "Si", "Si", "Ba", "Ba", "Ba", "Ba", "Ba", "Ba", "Si", "Si", "Si", "Si", "Si", "Si", "Ba", "Ba", "Ba", "Ba", "Ba", "Ba", "Si", "Si", "Si", "Si", "Si", "Si"], "cartesian_positions_angstrom": [[-3.872, 0.97, -16.745], [-12.16, 0.973, -16.643], [-8.02, 0.972, -16.618], [-0.644, 3.711, -12.366], [-6.836, 3.695, -12.354], [-10.307, 1.003, -12.324], [-4.159, 0.974, -12.278], [-12.414, 5.341, -10.372], [-6.196, 5.345, -10.368], [-10.887, 2.655, -10.362], [-4.676, 2.654, -10.356], [-1.555, 2.717, -10.266], [-7.767, 2.717, -10.265], [-3.108, 0.021, -10.249], [-9.318, 0.023, -10.25], [-0.011, 1.752, -9.699], [-10.866, 4.44, -9.693], [-6.228, 1.755, -9.687], [-4.654, 4.437, -9.68], [-9.297, 1.831, -9.623], [-3.077, 1.832, -9.62], [-1.572, 4.518, -9.621], [-7.788, 4.521, -9.622], [-12.423, 1.781, -7.785], [-10.874, 4.472, -7.782], [-6.21, 1.782, -7.78], [-4.663, 4.471, -7.776], [-9.321, 1.805, -7.744], [-3.109, 1.802, -7.743], [-1.548, 4.493, -7.742], [-7.758, 4.491, -7.743], [-9.327, 0.0, -7.176], [-3.114, -0.001, -7.172], [-10.882, 2.688, -7.171], [-1.543, 2.69, -7.172], [-7.757, 2.689, -7.17], [-12.414, -0.001, -7.168], [-4.668, 2.687, -7.165], [-6.204, 5.378, -7.164], [-9.321, -0.002, -5.278], [-10.874, 2.689, -5.275], [-6.208, 5.38, -5.271], [-7.762, 2.689, -5.275], [-3.109, 5.378, -5.276], [-4.663, 2.689, -5.272], [0.004, 0.001, -5.274], [-1.549, 2.688, -5.276], [-10.87, 4.481, -4.677], [0.0, 1.792, -4.676], [-7.766, 4.483, -4.682], [-9.319, 1.792, -4.683], [-4.658, 4.482, -4.676], [-6.213, 1.792, -4.675], [-1.552, 4.483, -4.682], [-3.106, 1.793, -4.682], [-10.871, 4.483, -2.781], [0.0, 1.793, -2.781], [-7.765, 4.483, -2.781], [-9.318, 1.793, -2.781], [-4.659, 4.483, -2.781], [-6.212, 1.793, -2.781], [-1.553, 4.483, -2.781], [-3.106, 1.793, -2.781], [-9.318, 0.0, -2.193], [-10.871, 2.69, -2.193], [-6.212, 5.38, -2.193], [-7.765, 2.69, -2.193], [-3.106, 5.38, -2.193], [-4.659, 2.69, -2.193], [0.0, 0.0, -2.193], [-1.553, 2.69, -2.193], [-9.318, 0.0, -0.294], [-10.871, 2.69, -0.294], [-6.212, 5.38, -0.294], [-7.765, 2.69, -0.294], [-3.106, 5.38, -0.294], [-4.659, 2.69, -0.294], [0.0, 0.0, -0.294], [-1.553, 2.69, -0.294], [-10.871, 4.483, 0.294], [0.0, 1.793, 0.294], [-7.765, 4.483, 0.294], [-9.318, 1.793, 0.294], [-4.659, 4.483, 0.294], [-6.212, 1.793, 0.294], [-1.553, 4.483, 0.294], [-3.106, 1.793, 0.294], [-10.871, 4.483, 2.193], [0.0, 1.793, 2.193], [-7.765, 4.483, 2.193], [-9.318, 1.793, 2.193], [-4.659, 4.483, 2.193], [-6.212, 1.793, 2.193], [-1.553, 4.483, 2.193], [-3.106, 1.793, 2.193], [-9.318, 0.0, 2.781], [-10.871, 2.69, 2.781], [-6.212, 5.38, 2.781], [-7.765, 2.69, 2.781], [-3.106, 5.38, 2.781], [-4.659, 2.69, 2.781], [0.0, 0.0, 2.781], [-1.553, 2.69, 2.781], [-9.318, 0.005, 4.709], [-10.872, 2.683, 4.685], [-6.214, 5.386, 4.695], [-7.763, 2.683, 4.685], [-3.108, 5.382, 4.691], [-4.663, 2.687, 4.688], [0.001, 0.005, 4.693], [-1.55, 2.687, 4.689], [-10.877, 4.471, 5.252], [0.001, 1.798, 5.274], [-7.759, 4.47, 5.252], [-9.317, 1.81, 5.27], [-4.662, 4.48, 5.253], [-6.213, 1.799, 5.277], [-1.553, 4.482, 5.25], [-3.108, 1.798, 5.26], [-7.759, 4.453, 7.16], [-10.878, 4.454, 7.16], [-1.549, 4.483, 7.155], [-4.665, 4.479, 7.16], [-3.107, 1.805, 7.176], [-9.317, 1.824, 7.204], [-12.422, 1.803, 7.211], [-6.211, 1.804, 7.216], [-9.318, 5.375, 7.641], [-3.108, 5.378, 7.696], [-6.221, 5.369, 7.714], [-12.416, 5.368, 7.714], [-1.565, 2.708, 7.758], [-4.644, 2.705, 7.772], [-10.878, 2.689, 7.803], [-7.758, 2.689, 7.808], [-9.319, -0.001, 9.486], [-3.114, 5.358, 9.576], [-6.261, 5.353, 9.606], [-12.384, 5.35, 9.611], [-1.591, 2.724, 9.698], [-4.612, 2.716, 9.729], [-10.899, 2.675, 9.864], [-7.741, 2.676, 9.874], [-10.802, 4.551, 10.229], [-7.837, 4.554, 10.234], [-1.546, 4.553, 10.242], [-4.682, 4.554, 10.245], [-0.114, 1.715, 10.264], [-3.087, 1.694, 10.282], [-9.323, 1.682, 10.324], [-6.101, 1.711, 10.289], [-9.359, 0.108, 12.432], [-1.429, 0.623, 12.451], [-4.933, 0.559, 12.474], [-11.39, 2.894, 13.226], [-7.353, 2.874, 13.237], [-3.192, 3.32, 13.363], [-5.228, 0.398, 15.977], [-9.374, 0.298, 15.986], [-1.102, 0.407, 15.965], [-7.305, 3.041, 16.879], [-11.454, 3.044, 16.872], [-3.168, 3.082, 16.925], [-5.247, 3.06, 18.284], [-9.38, 3.036, 18.26], [-1.086, 3.06, 18.28], [-7.312, 0.36, 19.184], [-11.445, 0.36, 19.179], [-3.166, 0.378, 19.199], [-5.244, 3.058, 21.838], [-9.373, 3.054, 21.847], [-1.08, 3.058, 21.834], [-7.303, 0.363, 22.736], [-11.449, 0.364, 22.734], [-3.159, 0.365, 22.748], [-5.243, 0.37, 24.112], [-9.373, 0.37, 24.087], [-1.077, 0.37, 24.127]]}, "structure_relaxed_in_r2scan": {"lattice_angstrom": [[0.0, 5.38, 0.0], [-12.424, 0.0, 0.0], [0.674, 2.055, 42.122]], "species": ["Ba", "Ba", "Ba", "Ba", "Ba", "Ba", "Ba", "N", "N", "N", "N", "N", "N", "N", "N", "Al", "Al", "Al", "Al", "Al", "Al", "Al", "Al", "N", "N", "N", "N", "N", "N", "N", "N", "Al", "Al", "Al", "Al", "Al", "Al", "Al", "Al", "N", "N", "N", "N", "N", "N", "N", "N", "Al", "Al", "Al", "Al", "Al", "Al", "Al", "Al", "N", "N", "N", "N", "N", "N", "N", "N", "Al", "Al", "Al", "Al", "Al", "Al", "Al", "Al", "N", "N", "N", "N", "N", "N", "N", "N", "Al", "Al", "Al", "Al", "Al", "Al", "Al", "Al", "N", "N", "N", "N", "N", "N", "N", "N", "Al", "Al", "Al", "Al", "Al", "Al", "Al", "Al", "N", "N", "N", "N", "N", "N", "N", "N", "Al", "Al", "Al", "Al", "Al", "Al", "Al", "Al", "N", "N", "N", "N", "N", "N", "N", "N", "Al", "Al", "Al", "Al", "Al", "Al", "Al", "Al", "N", "N", "N", "N", "N", "N", "N", "N", "Al", "Al", "Al", "Al", "Al", "Al", "Al", "Al", "Si", "Si", "Si", "Ba", "Ba", "Ba", "Ba", "Ba", "Ba", "Si", "Si", "Si", "Si", "Si", "Si", "Ba", "Ba", "Ba", "Ba", "Ba", "Ba", "Si", "Si", "Si", "Si", "Si", "Si"], "cartesian_positions_angstrom": [[-3.855, 0.997, -16.969], [-12.194, 0.997, -16.935], [-8.0, 0.996, -16.901], [-0.688, 3.705, -12.376], [-6.889, 3.699, -12.381], [-10.303, 0.996, -12.32], [-4.129, 0.981, -12.29], [-12.413, 5.348, -10.335], [-6.197, 5.35, -10.336], [-10.882, 2.66, -10.34], [-4.67, 2.66, -10.333], [-1.556, 2.721, -10.227], [-7.768, 2.72, -10.232], [-3.106, 0.021, -10.217], [-9.318, 0.022, -10.224], [-0.012, 1.759, -9.694], [-10.868, 4.444, -9.687], [-6.226, 1.761, -9.689], [-4.656, 4.443, -9.678], [-9.296, 1.833, -9.616], [-3.08, 1.833, -9.611], [-1.568, 4.522, -9.61], [-7.781, 4.523, -9.615], [-12.42, 1.784, -7.77], [-10.874, 4.472, -7.766], [-6.21, 1.783, -7.767], [-4.662, 4.472, -7.761], [-9.323, 1.803, -7.73], [-3.111, 1.803, -7.726], [-1.548, 4.493, -7.724], [-7.759, 4.494, -7.728], [-9.327, -0.0, -7.176], [-3.114, -0.0, -7.172], [-10.881, 2.689, -7.168], [-1.543, 2.69, -7.173], [-7.757, 2.691, -7.174], [-12.413, 0.001, -7.168], [-4.67, 2.688, -7.166], [-6.203, 5.38, -7.167], [-9.321, -0.001, -5.268], [-10.874, 2.691, -5.265], [-6.209, 5.381, -5.264], [-7.762, 2.689, -5.268], [-3.109, 5.378, -5.266], [-4.662, 2.69, -5.263], [0.004, 0.001, -5.265], [-1.55, 2.689, -5.267], [-10.87, 4.483, -4.682], [-0.0, 1.793, -4.681], [-7.765, 4.483, -4.688], [-9.318, 1.793, -4.688], [-4.659, 4.483, -4.681], [-6.212, 1.793, -4.681], [-1.552, 4.483, -4.688], [-3.106, 1.793, -4.687], [-10.871, 4.483, -2.781], [0.0, 1.793, -2.781], [-7.765, 4.483, -2.781], [-9.318, 1.793, -2.781], [-4.659, 4.483, -2.781], [-6.212, 1.793, -2.781], [-1.553, 4.483, -2.781], [-3.106, 1.793, -2.781], [-9.318, 0.0, -2.193], [-10.871, 2.69, -2.193], [-6.212, 5.38, -2.193], [-7.765, 2.69, -2.193], [-3.106, 5.38, -2.193], [-4.659, 2.69, -2.193], [0.0, 0.0, -2.193], [-1.553, 2.69, -2.193], [-9.318, 0.0, -0.294], [-10.871, 2.69, -0.294], [-6.212, 5.38, -0.294], [-7.765, 2.69, -0.294], [-3.106, 5.38, -0.294], [-4.659, 2.69, -0.294], [0.0, 0.0, -0.294], [-1.553, 2.69, -0.294], [-10.871, 4.483, 0.294], [0.0, 1.793, 0.294], [-7.765, 4.483, 0.294], [-9.318, 1.793, 0.294], [-4.659, 4.483, 0.294], [-6.212, 1.793, 0.294], [-1.553, 4.483, 0.294], [-3.106, 1.793, 0.294], [-10.871, 4.483, 2.193], [0.0, 1.793, 2.193], [-7.765, 4.483, 2.193], [-9.318, 1.793, 2.193], [-4.659, 4.483, 2.193], [-6.212, 1.793, 2.193], [-1.553, 4.483, 2.193], [-3.106, 1.793, 2.193], [-9.318, 0.0, 2.781], [-10.871, 2.69, 2.781], [-6.212, 5.38, 2.781], [-7.765, 2.69, 2.781], [-3.106, 5.38, 2.781], [-4.659, 2.69, 2.781], [0.0, 0.0, 2.781], [-1.553, 2.69, 2.781], [-9.316, 0.004, 4.698], [-10.87, 2.683, 4.674], [-6.209, 5.385, 4.693], [-7.759, 2.682, 4.677], [-3.11, 5.382, 4.686], [-4.66, 2.686, 4.684], [-0.0, 0.004, 4.684], [-1.553, 2.687, 4.685], [-10.876, 4.469, 5.25], [0.003, 1.799, 5.274], [-7.756, 4.467, 5.255], [-9.314, 1.811, 5.273], [-4.659, 4.475, 5.268], [-6.208, 1.801, 5.289], [-1.555, 4.482, 5.256], [-3.109, 1.797, 5.275], [-7.756, 4.449, 7.146], [-10.876, 4.454, 7.14], [-1.554, 4.486, 7.148], [-4.663, 4.466, 7.167], [-3.106, 1.8, 7.187], [-9.312, 1.825, 7.189], [-12.418, 1.803, 7.189], [-6.204, 1.804, 7.216], [-9.315, 5.374, 7.639], [-3.113, 5.371, 7.726], [-6.222, 5.364, 7.723], [-12.413, 5.369, 7.709], [-1.555, 2.709, 7.766], [-4.641, 2.695, 7.822], [-10.876, 2.69, 7.814], [-7.754, 2.687, 7.832], [-9.314, 0.001, 9.466], [-3.129, 5.348, 9.602], [-6.266, 5.342, 9.59], [-12.378, 5.348, 9.582], [-1.556, 2.735, 9.68], [-4.608, 2.693, 9.791], [-10.892, 2.684, 9.822], [-7.741, 2.677, 9.863], [-10.797, 4.559, 10.231], [-7.844, 4.558, 10.252], [-1.532, 4.56, 10.236], [-4.707, 4.551, 10.281], [-0.086, 1.705, 10.286], [-3.03, 1.696, 10.308], [-9.332, 1.685, 10.317], [-6.125, 1.683, 10.346], [-9.443, 0.081, 12.381], [-1.383, 0.738, 12.385], [-5.31, 0.453, 12.543], [-11.452, 2.957, 13.265], [-7.444, 2.87, 13.295], [-3.308, 3.31, 13.378], [-5.312, 0.384, 15.988], [-9.414, 0.307, 16.001], [-1.16, 0.417, 15.933], [-7.364, 3.034, 16.896], [-11.503, 3.051, 16.856], [-3.224, 3.091, 16.894], [-5.292, 3.056, 18.294], [-9.443, 3.044, 18.276], [-1.145, 3.059, 18.264], [-7.365, 0.358, 19.212], [-11.505, 0.364, 19.189], [-3.217, 0.377, 19.192], [-5.281, 3.054, 21.847], [-9.412, 3.052, 21.86], [-1.129, 3.054, 21.819], [-7.344, 0.361, 22.742], [-11.476, 0.362, 22.708], [-3.207, 0.363, 22.706], [-5.264, 0.365, 24.124], [-9.423, 0.364, 24.129], [-1.128, 0.364, 24.085]]}}, {"contact_face": "(021)", "contact_strains_percent": [6.3, 6.2], "area_angstrom2": 41.8, "formula": "Al45Ba8N45Si9", "electron_barrier_eV": 2.29, "hole_barrier_eV": 3.32, "interface_energy_J_per_m2": 1.71, "rough_electron_barrier_at_the_opposite_face_eV": 1.0, "k_mesh": [6, 4, 1], "largest_force_eV_per_angstrom": 0.128, "relaxation_settled": true, "thickest_mixed_layer_angstrom": 0.0, "contact_atoms": 17, "contact_atoms_over_3.6_angstrom_from_the_semiconductors": 11, "structure_from_the_learned_potential": {"lattice_angstrom": [[0.0, 5.38, 0.0], [-7.765, -2.69, 0.0], [2.235, 2.231, 35.835]], "species": ["Si", "Si", "Ba", "Ba", "Si", "N", "N", "N", "N", "N", "Al", "Al", "Al", "Al", "Al", "N", "N", "N", "N", "N", "Al", "Al", "Al", "Al", "Al", "N", "N", "N", "N", "N", "Al", "Al", "Al", "Al", "Al", "N", "N", "N", "N", "N", "Al", "Al", "Al", "Al", "Al", "N", "N", "N", "N", "N", "Al", "Al", "Al", "Al", "Al", "N", "N", "N", "N", "N", "Al", "Al", "Al", "Al", "Al", "N", "N", "N", "N", "N", "Al", "Al", "Al", "Al", "Al", "N", "N", "N", "N", "N", "Al", "Al", "Al", "Al", "Al", "N", "N", "N", "N", "N", "Al", "Al", "Al", "Al", "Al", "Si", "Si", "Ba", "Ba", "Si", "Si", "Ba", "Ba", "Si", "Si", "Ba", "Ba"], "cartesian_positions_angstrom": [[-7.082, 0.82, -14.657], [-4.655, 0.83, -13.725], [-2.49, 3.535, -12.7], [-6.592, -1.901, -12.604], [-4.672, 0.836, -11.352], [-6.051, 0.037, -10.387], [-4.664, 2.488, -10.392], [-3.272, 0.037, -10.418], [-1.561, 2.753, -10.311], [-7.765, -2.633, -10.286], [-1.528, 4.529, -9.714], [-0.031, 1.84, -9.719], [-4.657, -1.062, -9.638], [-3.002, 1.81, -9.625], [-6.32, 1.803, -9.604], [-1.574, 4.513, -7.826], [-7.747, -0.864, -7.828], [-4.657, -0.95, -7.8], [-6.216, 1.786, -7.765], [-3.1, 1.784, -7.78], [-0.014, 0.025, -7.179], [-1.542, 2.713, -7.179], [-3.11, -0.01, -7.156], [-6.209, -0.012, -7.155], [-4.657, 2.659, -7.128], [-6.207, -0.005, -5.286], [-3.111, -0.004, -5.287], [-4.658, 2.683, -5.27], [-0.005, 0.005, -5.3], [-1.549, 2.694, -5.3], [-0.001, 1.794, -4.668], [-4.659, -0.9, -4.659], [-6.218, 1.792, -4.666], [-1.553, 4.484, -4.668], [-3.1, 1.792, -4.665], [0.0, 1.793, -2.781], [-4.659, -0.897, -2.781], [-6.212, 1.793, -2.781], [-1.553, 4.483, -2.781], [-3.106, 1.793, -2.781], [-6.212, 0.0, -2.193], [-3.106, 0.0, -2.193], [-4.659, 2.69, -2.193], [0.0, 0.0, -2.193], [-1.553, 2.69, -2.193], [-6.212, 0.0, -0.294], [-3.106, 0.0, -0.294], [-4.659, 2.69, -0.294], [0.0, 0.0, -0.294], [-1.553, 2.69, -0.294], [0.0, 1.793, 0.294], [-4.659, -0.897, 0.294], [-6.212, 1.793, 0.294], [-1.553, 4.483, 0.294], [-3.106, 1.793, 0.294], [0.0, 1.793, 2.193], [-4.659, -0.897, 2.193], [-6.212, 1.793, 2.193], [-1.553, 4.483, 2.193], [-3.106, 1.793, 2.193], [-6.212, 0.0, 2.781], [-3.106, 0.0, 2.781], [-4.659, 2.69, 2.781], [0.0, 0.0, 2.781], [-1.553, 2.69, 2.781], [-6.224, -0.005, 4.726], [-3.103, 0.002, 4.689], [-4.656, 2.688, 4.673], [0.001, 0.01, 4.709], [-1.548, 2.686, 4.71], [-0.013, 1.789, 5.284], [-4.649, -0.908, 5.238], [-6.201, 1.807, 5.24], [-1.554, 4.485, 5.244], [-3.114, 1.796, 5.247], [-4.634, -0.911, 7.139], [-6.184, 1.816, 7.15], [-1.551, 4.484, 7.16], [-3.126, 1.807, 7.161], [-0.025, 1.779, 7.34], [-6.145, 0.03, 7.648], [-3.104, 0.017, 7.704], [-7.751, 2.598, 7.738], [-1.636, 2.73, 7.741], [-4.649, 2.707, 7.777], [-6.192, 0.023, 9.529], [-3.108, 0.025, 9.574], [-4.609, 2.722, 9.723], [-1.562, 2.735, 9.733], [-7.718, 2.644, 9.723], [-7.748, -0.895, 9.626], [-4.668, -0.832, 10.232], [-1.604, 4.57, 10.305], [-6.101, 1.729, 10.33], [-3.085, 1.75, 10.352], [-5.04, 0.328, 12.407], [-2.564, 0.378, 12.57], [-0.427, 3.037, 13.376], [-4.362, 3.056, 13.809], [-2.158, 0.393, 14.961], [-7.55, -2.322, 15.591], [-5.479, 0.366, 16.478], [-1.676, 3.07, 16.979], [-7.352, -2.319, 18.038], [-4.936, 3.059, 18.704], [-2.913, 0.378, 19.826], [-6.869, 0.371, 20.089]]}, "structure_relaxed_in_r2scan": {"lattice_angstrom": [[0.0, 5.38, 0.0], [-7.765, -2.69, 0.0], [2.287, 2.218, 35.899]], "species": ["Si", "Si", "Ba", "Ba", "Si", "N", "N", "N", "N", "N", "Al", "Al", "Al", "Al", "Al", "N", "N", "N", "N", "N", "Al", "Al", "Al", "Al", "Al", "N", "N", "N", "N", "N", "Al", "Al", "Al", "Al", "Al", "N", "N", "N", "N", "N", "Al", "Al", "Al", "Al", "Al", "N", "N", "N", "N", "N", "Al", "Al", "Al", "Al", "Al", "N", "N", "N", "N", "N", "Al", "Al", "Al", "Al", "Al", "N", "N", "N", "N", "N", "Al", "Al", "Al", "Al", "Al", "N", "N", "N", "N", "N", "Al", "Al", "Al", "Al", "Al", "N", "N", "N", "N", "N", "Al", "Al", "Al", "Al", "Al", "Si", "Si", "Ba", "Ba", "Si", "Si", "Ba", "Ba", "Si", "Si", "Ba", "Ba"], "cartesian_positions_angstrom": [[-7.196, 0.778, -14.673], [-4.643, 0.819, -13.727], [-2.464, 3.513, -12.763], [-6.648, -1.918, -12.637], [-4.625, 0.814, -11.404], [-6.045, 0.037, -10.335], [-4.659, 2.488, -10.332], [-3.269, 0.029, -10.338], [-1.555, 2.755, -10.221], [-7.758, -2.632, -10.199], [-1.542, 4.539, -9.715], [-0.01, 1.851, -9.717], [-4.659, -1.065, -9.638], [-3.012, 1.806, -9.617], [-6.297, 1.793, -9.602], [-1.577, 4.519, -7.789], [-7.743, -0.858, -7.789], [-4.66, -0.949, -7.766], [-6.213, 1.783, -7.731], [-3.103, 1.783, -7.742], [-0.013, 0.028, -7.2], [-1.541, 2.717, -7.198], [-3.114, -0.01, -7.162], [-6.205, -0.012, -7.159], [-4.657, 2.66, -7.134], [-6.206, -0.004, -5.268], [-3.113, -0.003, -5.271], [-4.658, 2.684, -5.255], [-0.005, 0.006, -5.288], [-1.55, 2.696, -5.288], [-0.002, 1.795, -4.681], [-4.659, -0.9, -4.667], [-6.22, 1.794, -4.678], [-1.552, 4.485, -4.681], [-3.098, 1.793, -4.677], [0.0, 1.793, -2.781], [-4.659, -0.897, -2.781], [-6.212, 1.793, -2.781], [-1.553, 4.483, -2.781], [-3.106, 1.793, -2.781], [-6.212, 0.0, -2.193], [-3.106, 0.0, -2.193], [-4.659, 2.69, -2.193], [0.0, 0.0, -2.193], [-1.553, 2.69, -2.193], [-6.212, 0.0, -0.294], [-3.106, 0.0, -0.294], [-4.659, 2.69, -0.294], [0.0, 0.0, -0.294], [-1.553, 2.69, -0.294], [0.0, 1.793, 0.294], [-4.659, -0.897, 0.294], [-6.212, 1.793, 0.294], [-1.553, 4.483, 0.294], [-3.106, 1.793, 0.294], [0.0, 1.793, 2.193], [-4.659, -0.897, 2.193], [-6.212, 1.793, 2.193], [-1.553, 4.483, 2.193], [-3.106, 1.793, 2.193], [-6.212, 0.0, 2.781], [-3.106, 0.0, 2.781], [-4.659, 2.69, 2.781], [0.0, 0.0, 2.781], [-1.553, 2.69, 2.781], [-6.215, 0.001, 4.688], [-3.097, 0.003, 4.682], [-4.653, 2.687, 4.665], [0.002, -0.001, 4.672], [-1.553, 2.692, 4.675], [-0.012, 1.785, 5.277], [-4.651, -0.904, 5.259], [-6.207, 1.807, 5.27], [-1.542, 4.48, 5.283], [-3.103, 1.8, 5.28], [-4.646, -0.909, 7.141], [-6.2, 1.817, 7.164], [-1.532, 4.476, 7.185], [-3.101, 1.806, 7.179], [-0.025, 1.778, 7.183], [-6.211, 0.001, 7.675], [-3.101, 0.001, 7.734], [-7.75, 2.678, 7.814], [-1.557, 2.696, 7.814], [-4.647, 2.695, 7.803], [-6.228, -0.007, 9.505], [-3.122, -0.0, 9.595], [-4.63, 2.696, 9.74], [-1.547, 2.707, 9.763], [-7.735, 2.673, 9.768], [-7.699, -0.874, 10.235], [-4.7, -0.848, 10.228], [-1.608, 4.546, 10.34], [-6.149, 1.695, 10.332], [-3.086, 1.735, 10.346], [-5.345, 0.253, 12.373], [-2.719, 0.311, 12.596], [-0.652, 3.03, 13.538], [-4.601, 2.99, 13.781], [-2.364, 0.364, 15.003], [-7.75, -2.367, 15.721], [-5.644, 0.328, 16.545], [-1.849, 3.022, 17.061], [-7.52, -2.342, 18.167], [-5.077, 3.013, 18.756], [-3.002, 0.328, 19.851], [-6.945, 0.316, 20.235]]}}, {"contact_face": "(001)", "contact_strains_percent": [6.3, 3.1], "area_angstrom2": 66.8, "formula": "Al72Ba14N72Si13", "electron_barrier_eV": 0.93, "hole_barrier_eV": 4.68, "interface_energy_J_per_m2": 1.88, "rough_electron_barrier_at_the_opposite_face_eV": 2.27, "k_mesh": [6, 2, 1], "largest_force_eV_per_angstrom": 0.098, "relaxation_settled": true, "thickest_mixed_layer_angstrom": 0.0, "contact_atoms": 27, "contact_atoms_over_3.6_angstrom_from_the_semiconductors": 17, "structure_from_the_learned_potential": {"lattice_angstrom": [[0.0, 5.38, 0.0], [-12.424, 0.0, 0.0], [-4.484, 1.463, 35.997]], "species": ["Si", "Ba", "Si", "Ba", "Ba", "Ba", "Si", "N", "N", "N", "N", "N", "N", "N", "N", "Al", "Al", "Al", "Al", "Al", "Al", "Al", "Al", "N", "N", "N", "N", "N", "N", "N", "N", "Al", "Al", "Al", "Al", "Al", "Al", "Al", "Al", "N", "N", "N", "N", "N", "N", "N", "N", "Al", "Al", "Al", "Al", "Al", "Al", "Al", "Al", "N", "N", "N", "N", "N", "N", "N", "N", "Al", "Al", "Al", "Al", "Al", "Al", "Al", "Al", "N", "N", "N", "N", "N", "N", "N", "N", "Al", "Al", "Al", "Al", "Al", "Al", "Al", "Al", "N", "N", "N", "N", "N", "N", "N", "N", "Al", "Al", "Al", "Al", "Al", "Al", "Al", "Al", "N", "N", "N", "N", "N", "N", "N", "N", "Al", "Al", "Al", "Al", "Al", "Al", "Al", "Al", "N", "N", "N", "N", "N", "N", "N", "N", "Al", "Al", "Al", "Al", "Al", "Al", "Al", "Al", "N", "N", "Al", "N", "N", "N", "N", "N", "N", "Al", "Al", "Al", "Al", "Al", "Al", "Al", "Si", "Si", "Ba", "Ba", "Ba", "Ba", "Si", "Si", "Ba", "Ba", "Si", "Si", "Si", "Si", "Ba", "Ba", "Ba", "Ba", "Si", "Si"], "cartesian_positions_angstrom": [[-5.104, 1.107, -14.024], [-1.457, 0.942, -12.977], [-11.82, 3.688, -13.62], [-6.936, 3.879, -12.577], [-9.704, 1.127, -12.551], [-3.454, 3.666, -12.469], [-12.32, 3.597, -11.312], [-1.346, 2.745, -10.484], [-11.01, 2.749, -10.359], [-12.4, 5.186, -10.361], [-4.639, 2.739, -10.324], [-7.817, 2.743, -10.312], [-3.071, 5.367, -10.337], [-6.244, 5.362, -10.282], [-9.33, 0.075, -10.23], [-6.224, 1.787, -9.791], [-3.194, 1.739, -9.734], [0.014, 1.634, -9.66], [-4.709, 4.516, -9.679], [-7.766, 4.524, -9.633], [-1.637, 4.485, -9.609], [-9.252, 1.836, -9.605], [-10.742, 4.513, -9.568], [-3.08, 1.794, -7.845], [-0.002, 1.736, -7.811], [-6.216, 1.813, -7.823], [-1.549, 4.458, -7.768], [-4.648, 4.502, -7.781], [-9.34, 1.816, -7.749], [-7.777, 4.498, -7.742], [-10.871, 4.471, -7.731], [-4.667, 2.7, -7.219], [-6.209, 0.028, -7.196], [-1.559, 2.662, -7.169], [-3.116, 0.004, -7.172], [-7.744, 2.705, -7.171], [-10.882, 2.674, -7.136], [-9.305, 0.011, -7.134], [-0.005, 5.346, -7.128], [-9.323, 0.004, -5.261], [-10.884, 2.683, -5.268], [-6.208, 5.386, -5.291], [-7.763, 2.69, -5.279], [-3.1, 5.383, -5.288], [-4.651, 2.689, -5.309], [-0.005, -0.007, -5.265], [-1.55, 2.681, -5.291], [-10.868, 4.48, -4.664], [-0.006, 1.787, -4.66], [-7.756, 4.486, -4.679], [-9.312, 1.797, -4.668], [-4.662, 4.482, -4.689], [-6.206, 1.795, -4.684], [-1.561, 4.477, -4.671], [-3.114, 1.793, -4.677], [-10.871, 4.483, -2.781], [0.0, 1.793, -2.781], [-7.765, 4.483, -2.781], [-9.318, 1.793, -2.781], [-4.659, 4.483, -2.781], [-6.212, 1.793, -2.781], [-1.553, 4.483, -2.781], [-3.106, 1.793, -2.781], [-9.318, 0.0, -2.193], [-10.871, 2.69, -2.193], [-6.212, 5.38, -2.193], [-7.765, 2.69, -2.193], [-3.106, 5.38, -2.193], [-4.659, 2.69, -2.193], [0.0, 0.0, -2.193], [-1.553, 2.69, -2.193], [-9.318, 0.0, -0.294], [-10.871, 2.69, -0.294], [-6.212, 5.38, -0.294], [-7.765, 2.69, -0.294], [-3.106, 5.38, -0.294], [-4.659, 2.69, -0.294], [0.0, 0.0, -0.294], [-1.553, 2.69, -0.294], [-10.871, 4.483, 0.294], [0.0, 1.793, 0.294], [-7.765, 4.483, 0.294], [-9.318, 1.793, 0.294], [-4.659, 4.483, 0.294], [-6.212, 1.793, 0.294], [-1.553, 4.483, 0.294], [-3.106, 1.793, 0.294], [-10.871, 4.483, 2.193], [0.0, 1.793, 2.193], [-7.765, 4.483, 2.193], [-9.318, 1.793, 2.193], [-4.659, 4.483, 2.193], [-6.212, 1.793, 2.193], [-1.553, 4.483, 2.193], [-3.106, 1.793, 2.193], [-9.318, 0.0, 2.781], [-10.871, 2.69, 2.781], [-6.212, 5.38, 2.781], [-7.765, 2.69, 2.781], [-3.106, 5.38, 2.781], [-4.659, 2.69, 2.781], [0.0, 0.0, 2.781], [-1.553, 2.69, 2.781], [-9.319, -0.0, 4.688], [-10.865, 2.692, 4.71], [-6.225, 5.376, 4.702], [-7.771, 2.692, 4.686], [-3.1, 5.394, 4.725], [-4.65, 2.68, 4.712], [0.008, -0.002, 4.679], [-1.561, 2.688, 4.715], [-10.864, 4.494, 5.264], [0.008, 1.782, 5.242], [-7.79, 4.473, 5.262], [-9.31, 1.781, 5.261], [-4.667, 4.485, 5.222], [-6.231, 1.799, 5.234], [-1.528, 4.49, 5.242], [-3.101, 1.803, 5.279], [-4.674, 4.483, 7.124], [-12.412, 1.777, 7.146], [-1.511, 4.497, 7.15], [-6.244, 1.811, 7.145], [-10.864, 4.504, 7.188], [-9.297, 1.762, 7.189], [-7.797, 4.461, 7.196], [-3.104, 1.815, 7.372], [-6.236, 0.013, 7.646], [-10.855, 2.686, 7.663], [-3.097, 5.277, 7.675], [-4.766, 2.738, 7.708], [-1.431, 2.753, 7.731], [-7.784, 2.675, 7.78], [-12.405, 0.014, 7.792], [-9.323, 5.371, 7.81], [-6.212, 0.016, 9.495], [-10.89, 2.676, 9.507], [-3.087, 1.787, 9.446], [-3.112, 5.347, 9.591], [-1.534, 2.719, 9.702], [-0.003, 5.377, 9.722], [-4.677, 2.698, 9.718], [-7.753, 2.659, 9.752], [-9.303, 5.355, 9.865], [-4.693, 4.553, 10.218], [-7.643, 4.474, 10.22], [-10.926, 4.381, 10.275], [-12.39, 1.804, 10.289], [-9.404, 1.857, 10.292], [-6.21, 1.7, 10.322], [-1.593, 4.547, 10.466], [-10.964, 2.602, 12.322], [-5.832, 5.232, 12.39], [-3.475, 2.383, 12.562], [-9.156, 5.262, 13.024], [-0.34, 5.175, 13.973], [-6.799, 2.517, 14.41], [-4.619, 5.166, 14.557], [-10.447, 2.552, 14.683], [-3.46, 2.507, 16.455], [-9.663, 5.231, 16.565], [-12.185, 2.543, 16.416], [-5.987, 5.192, 16.615], [-10.691, 2.546, 18.377], [-4.397, 5.183, 18.494], [-6.84, 2.517, 18.774], [-0.491, 5.222, 18.677], [-3.281, 2.493, 20.296], [-9.316, 5.248, 20.172], [-11.594, 2.533, 20.639], [-5.622, 5.184, 20.647]]}, "structure_relaxed_in_r2scan": {"lattice_angstrom": [[0.0, 5.38, 0.0], [-12.424, 0.0, 0.0], [-4.518, 1.485, 35.989]], "species": ["Si", "Ba", "Si", "Ba", "Ba", "Ba", "Si", "N", "N", "N", "N", "N", "N", "N", "N", "Al", "Al", "Al", "Al", "Al", "Al", "Al", "Al", "N", "N", "N", "N", "N", "N", "N", "N", "Al", "Al", "Al", "Al", "Al", "Al", "Al", "Al", "N", "N", "N", "N", "N", "N", "N", "N", "Al", "Al", "Al", "Al", "Al", "Al", "Al", "Al", "N", "N", "N", "N", "N", "N", "N", "N", "Al", "Al", "Al", "Al", "Al", "Al", "Al", "Al", "N", "N", "N", "N", "N", "N", "N", "N", "Al", "Al", "Al", "Al", "Al", "Al", "Al", "Al", "N", "N", "N", "N", "N", "N", "N", "N", "Al", "Al", "Al", "Al", "Al", "Al", "Al", "Al", "N", "N", "N", "N", "N", "N", "N", "N", "Al", "Al", "Al", "Al", "Al", "Al", "Al", "Al", "N", "N", "N", "N", "N", "N", "N", "N", "Al", "Al", "Al", "Al", "Al", "Al", "Al", "Al", "N", "N", "Al", "N", "N", "N", "N", "N", "N", "Al", "Al", "Al", "Al", "Al", "Al", "Al", "Si", "Si", "Ba", "Ba", "Ba", "Ba", "Si", "Si", "Ba", "Ba", "Si", "Si", "Si", "Si", "Ba", "Ba", "Ba", "Ba", "Si", "Si"], "cartesian_positions_angstrom": [[-5.206, 1.076, -13.978], [-1.414, 0.96, -12.98], [-11.79, 3.676, -13.575], [-7.015, 3.805, -12.679], [-9.637, 1.102, -12.6], [-3.51, 3.705, -12.533], [-12.332, 3.581, -11.3], [-1.35, 2.732, -10.424], [-11.016, 2.749, -10.306], [-12.407, 5.17, -10.301], [-4.63, 2.748, -10.257], [-7.812, 2.75, -10.258], [-3.072, 5.368, -10.274], [-6.241, 5.378, -10.21], [-9.334, 0.075, -10.171], [-6.218, 1.804, -9.783], [-3.174, 1.753, -9.737], [0.016, 1.622, -9.648], [-4.704, 4.527, -9.667], [-7.764, 4.533, -9.631], [-1.64, 4.474, -9.592], [-9.265, 1.842, -9.613], [-10.748, 4.507, -9.555], [-3.076, 1.797, -7.813], [-0.002, 1.734, -7.778], [-6.215, 1.819, -7.783], [-1.548, 4.453, -7.732], [-4.647, 4.505, -7.742], [-9.342, 1.821, -7.729], [-7.779, 4.502, -7.711], [-10.873, 4.469, -7.7], [-4.662, 2.702, -7.227], [-6.21, 0.03, -7.21], [-1.557, 2.659, -7.166], [-3.115, 0.008, -7.18], [-7.747, 2.709, -7.181], [-10.882, 2.674, -7.14], [-9.307, 0.016, -7.148], [-0.005, 5.343, -7.128], [-9.324, 0.006, -5.251], [-10.885, 2.684, -5.253], [-6.208, 5.388, -5.277], [-7.766, 2.691, -5.265], [-3.099, 5.385, -5.273], [-4.648, 2.689, -5.291], [-0.005, -0.006, -5.249], [-1.548, 2.68, -5.272], [-10.867, 4.482, -4.675], [-0.005, 1.787, -4.668], [-7.755, 4.488, -4.695], [-9.311, 1.797, -4.68], [-4.663, 4.483, -4.704], [-6.206, 1.796, -4.698], [-1.562, 4.477, -4.681], [-3.114, 1.793, -4.686], [-10.871, 4.483, -2.781], [0.0, 1.793, -2.781], [-7.765, 4.483, -2.781], [-9.318, 1.793, -2.781], [-4.659, 4.483, -2.781], [-6.212, 1.793, -2.781], [-1.553, 4.483, -2.781], [-3.106, 1.793, -2.781], [-9.318, 0.0, -2.193], [-10.871, 2.69, -2.193], [-6.212, 5.38, -2.193], [-7.765, 2.69, -2.193], [-3.106, 5.38, -2.193], [-4.659, 2.69, -2.193], [0.0, 0.0, -2.193], [-1.553, 2.69, -2.193], [-9.318, 0.0, -0.294], [-10.871, 2.69, -0.294], [-6.212, 5.38, -0.294], [-7.765, 2.69, -0.294], [-3.106, 5.38, -0.294], [-4.659, 2.69, -0.294], [0.0, 0.0, -0.294], [-1.553, 2.69, -0.294], [-10.871, 4.483, 0.294], [0.0, 1.793, 0.294], [-7.765, 4.483, 0.294], [-9.318, 1.793, 0.294], [-4.659, 4.483, 0.294], [-6.212, 1.793, 0.294], [-1.553, 4.483, 0.294], [-3.106, 1.793, 0.294], [-10.871, 4.483, 2.193], [0.0, 1.793, 2.193], [-7.765, 4.483, 2.193], [-9.318, 1.793, 2.193], [-4.659, 4.483, 2.193], [-6.212, 1.793, 2.193], [-1.553, 4.483, 2.193], [-3.106, 1.793, 2.193], [-9.318, 0.0, 2.781], [-10.871, 2.69, 2.781], [-6.212, 5.38, 2.781], [-7.765, 2.69, 2.781], [-3.106, 5.38, 2.781], [-4.659, 2.69, 2.781], [0.0, 0.0, 2.781], [-1.553, 2.69, 2.781], [-9.317, -0.0, 4.674], [-10.864, 2.692, 4.691], [-6.224, 5.377, 4.687], [-7.77, 2.691, 4.675], [-3.102, 5.394, 4.706], [-4.649, 2.68, 4.692], [0.008, -0.002, 4.668], [-1.562, 2.686, 4.696], [-10.862, 4.494, 5.275], [0.006, 1.785, 5.253], [-7.786, 4.475, 5.279], [-9.309, 1.78, 5.276], [-4.667, 4.481, 5.237], [-6.226, 1.8, 5.251], [-1.533, 4.487, 5.252], [-3.103, 1.803, 5.311], [-4.676, 4.478, 7.118], [-12.414, 1.782, 7.135], [-1.518, 4.493, 7.138], [-6.236, 1.809, 7.141], [-10.861, 4.503, 7.172], [-9.298, 1.764, 7.179], [-7.795, 4.464, 7.186], [-3.106, 1.812, 7.333], [-6.233, 0.012, 7.687], [-10.857, 2.688, 7.692], [-3.101, 5.283, 7.705], [-4.757, 2.733, 7.756], [-1.442, 2.746, 7.763], [-7.78, 2.674, 7.807], [-12.406, 0.013, 7.807], [-9.323, 5.371, 7.845], [-6.212, 0.013, 9.519], [-10.884, 2.684, 9.518], [-3.084, 1.778, 9.543], [-3.12, 5.337, 9.585], [-1.52, 2.712, 9.686], [0.004, 5.385, 9.702], [-4.677, 2.706, 9.716], [-7.754, 2.657, 9.736], [-9.304, 5.36, 9.832], [-4.699, 4.567, 10.284], [-7.648, 4.469, 10.265], [-10.925, 4.391, 10.32], [-12.376, 1.803, 10.331], [-9.403, 1.86, 10.324], [-6.21, 1.701, 10.38], [-1.573, 4.552, 10.496], [-10.993, 2.571, 12.351], [-5.804, 5.235, 12.458], [-3.417, 2.43, 12.681], [-9.154, 5.25, 13.072], [-0.38, 5.165, 14.002], [-6.882, 2.501, 14.403], [-4.567, 5.159, 14.585], [-10.52, 2.533, 14.683], [-3.542, 2.493, 16.482], [-9.771, 5.214, 16.582], [-12.294, 2.532, 16.389], [-6.04, 5.186, 16.596], [-10.826, 2.523, 18.408], [-4.446, 5.176, 18.526], [-6.858, 2.504, 18.806], [-0.663, 5.204, 18.647], [-3.288, 2.48, 20.316], [-9.464, 5.236, 20.161], [-11.776, 2.53, 20.658], [-5.672, 5.174, 20.713]]}}], "notes_on_the_results": {"notes": ["the search could add or remove atoms at the chemical potentials given, as if from a reservoir, and the interface energy includes what that gained; had the two crystals been their only source, with pure elements left over, the same cells would give 1.88 J/m², or less if those elements reacted in turn"]}, "run_times": ["structure search with the learned potential PET-MAD, 3 runs (107 to 178 atoms): 447 to 629 s each on 16 vCPUs (AMD EPYC, Intel Xeon).", "r²SCAN relaxation in our DFT code, 3 runs (107 to 178 atoms): 243 to 1,152 s each on 16 vCPUs (Intel Xeon).", "r²SCAN single point in our DFT code (178 atoms): 542 s on 16 vCPUs (Intel Xeon).", "r²SCAN single point in our DFT code, 2 runs (107 to 171 atoms): 120 to 147 s each on 16 vCPUs (Intel Xeon)."]}